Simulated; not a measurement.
{"formula": "Y3CuGeS7", "space_group": "P6_3", "property": "point defect", "of": {"defect": "Ge on Y's site"}, "method": {"name": "r²SCAN supercell at one k-point, searched from several starting structures in PBEsol, corrected for its size, and set against HSE06's band edges", "program": "VASP 6.6.1, with our DFT code for the band edges and the permittivity, and pydefect 0.10.1 for the correction", "known_error": "This sort of defect wasn't checked systematically, but donors' levels deeper than 0.1 eV were 0.4 eV from measured ones on average, and anion vacancies' 0.6 eV, and localised holes were up to 0.8 eV too deep; formation energies were 0.5 eV off for Schottky and Frenkel pairs, nearly all in halides, and a like calculation of neutral oxygen vacancies was 0.8 eV off."}, "notes": ["Charges from +1 to −1 were calculated, in a supercell of 48 atoms whose images lie 9.8 Å apart. There, at one mean-value k-point, away from Γ, VASP relaxed twelve defect structures with PBEsol, and then, with r²SCAN, the best at each charge that the defect held. A relaxation stops, often at its first step in the second functional, once it is predicted to gain under 4 meV more in the first or 8 meV in the second, and that gain is counted. One that runs out of steps may have up to 50 meV left. The size correction (after Kumagai and Oba) uses a static permittivity of 14.6 to 16.4 by axis.", "The remaining notes are on the crystal's structure and ground state.", "r²SCAN puts Cu's and Ag's filled d levels too high, so such a compound's gap is typically 0.6 to 1.1 eV too narrow, and can close."], "caution": "Some of these results are doubtful; see the notes after them.", "values": {"host_band_gap_eV": 2.86, "stable_charges": null, "transition_levels": [{"charges": "0/-1", "above_valence_band_eV": 0.63, "below_conduction_band_eV": 2.23, "kind": "hole localised at the defect"}], "formation_energy_with_fermi_level_at_valence_band_top_eV": {"0": 1.69, "-1": 2.32}, "formation_energy_with_fermi_level_in_mid_gap_eV": 0.89, "growth_for_these_energies": {"favours_the_defect": "most", "chemical_potentials_from_elements_at_0_K_eV": {"Ge": 0.0, "Y": -5.18}, "in_equilibrium_with": ["elemental Ge", "solid GeS₂ from the Materials Project", "solid Cu₅Ge₂S₇ (structure by analogy)"]}, "opposite_growth": {"chemical_potentials_from_elements_at_0_K_eV": {"Ge": -1.36, "Y": -6.02}, "in_equilibrium_with": ["elemental S", "solid Y₂S₃ (structure by analogy)", "solid Cu₃GeS₄ from Alexandria"], "adds_to_formation_energy_eV": 0.52}, "unpaired_electrons": {"0": 1, "-1": 0}, "capture_of_a_carrier": {"charge_before": 0, "captures": "electron", "zero_phonon_line_eV": 2.23, "relaxation_energy_eV": 0.39, "mean_phonon_energy_meV": 24, "huang_rhys_factor": 16.4, "classical_barrier_to_nonradiative_capture_eV": 2.17, "emission_peak_if_radiative_eV": 1.84, "emission_width_at_300_K_eV": 0.35}}, "structure": {"cell": {"a": 9.844, "c": 5.855}, "sites": [["Y", "6c", 0.1359, 0.3582, 0], ["Cu", "2a", 0, 0, 0.0673], ["Ge", "2b", "1/3", "2/3", 0.4185], ["S", "2b", "1/3", "2/3", 0.7929], ["S", "6c", 0.0987, 0.577, 0.2593], ["S", "6c", 0.1013, 0.2581, 0.5462]], "relaxed_in": "r²SCAN", "starting_structure": "a calculated one from the Materials Project"}, "ground_state": {"method": "r²SCAN", "program": "our DFT code", "energy_above_hull_meV_per_atom": 0, "magnetic_order": "none"}, "notes_on_the_results": {"notes": ["Aligned by the mean electrostatic potential, HSE06's valence-band top lies 0.52 eV below r²SCAN's, and its conduction-band bottom 0.19 eV above r²SCAN's, whose gap is 2.15 eV with the supercell's settings. Unless it is said below, a deep level stays put while those edges move, so its depth changes by that edge's shift.", "At the level (0/−1) the hole is localised on a single Cu (one with 3 S neighbours). Its energy is taken from the orbital that it empties, in the distorted cell with that orbital filled, since r²SCAN would spread it out, and moves with the valence-band top from r²SCAN to HSE06. It isn't known whether the defect can turn positive, since no starting structure put a second hole into the first one's distortion.", "At a charge of −1, it has 6 S at 2.58 to 3.14 Å and 1 Cu at 3.14 Å, where Y had 8 S at 2.74 to 3.31 Å and 1 Cu at 3.11 Å (of which 2 S are now 3.37 to 3.72 Å away), and lies 0.5 Å off the site. At a charge of 0 the defect has the localised hole. 51% of its orbital is on one Cu, with 26% in all on three S nearby. The Cu's 3 bonds to S, of 2.22 to 2.25 Å, change by between −0.05 and +0.03 Å.", "At a charge of 0 the defect can capture an electron from the conduction-band bottom, which frees 2.23 eV. The atoms then move, by 3.3 amu^½ Å in mass-weighted distance, and give 0.39 eV to phonons, so the emission peaks at 1.84 eV. Of that relaxation, 0.14 eV is the correction for the cell's size, mostly for the ions' polarisation beyond it. The motion and its forces are only those within the cell. By the forces that set off that motion, the phonons' mean energy is 24 meV, and so the Huang–Rhys factor is 16. That makes the band 0.23 eV wide at half its height in the cold, and 0.35 eV at 300 K. The two states' parabolas cross 2.2 eV up, which is the classical barrier to capture without light. Any error in HSE06's gap passes into these energies. Stiff modes rule the phonons' mean energy, so the Huang–Rhys factor is a lower bound. The electron is taken from its band's edge, though by this method it first traps itself in this crystal, by perhaps 0.18 eV, which would lower the zero-phonon line by as much. In our tests in GaN, this method's emission peaks were 0.15 to 0.9 eV too low.", "At a charge of +1, r²SCAN's own state would be stable. It is left out, since this method can't put a further hole's energy on the same footing as the trapped first one's, so the defect may well turn positive.", "These further numbers aren't settled. A state at a charge of +1 isn't counted, since this method can't put a further, loosely held hole on the same footing as the trapped first one. If it is counted, then by r²SCAN's own states, at +1, 0 and −1, without the trapped one, (+1/−1) lies 0.63 eV above the valence-band top.", "A separate search, for the crystal's doping limits, found this defect lower, with a formation energy at the valence-band top of 1.06 eV at a charge of +1. So which charges are stable isn't settled, nor is any level or energy that this undercuts.", "These numbers aren't settled, and are only for information. The charges that came out stable are 0 and −1.", "With the Fermi level less than 0.54 eV below the conduction-band bottom its energy is below zero, so it would form until it had pushed the Fermi level back.", "Only the nearest neighbours are listed, so longer bonds may be left out. HSE06 often makes so wide a gap too narrow, by a few tenths of an eV or, in the widest, by over 2 eV, so levels may lie further from one edge or both than is given, and one just inside the true gap may be missed. The edges' error also passes into the formation energies of charged states, and of those with a shallow or localised carrier."]}, "run_times": {"this_property": ["Our DFT code, r²SCAN single point (24 atoms, 36 k-points): 18 s on 4 vCPUs (AMD EPYC).", "Our DFT code, HSE06 single point with band energies (24 atoms, 36 k-points, bands at 3 k-points): 3.8 min on 16 vCPUs (AMD EPYC).", "Our DFT code, r²SCAN single point with band energies (24 atoms, 45 k-points, bands at 4 k-points): 28 s on 4 vCPUs (AMD EPYC).", "Our DFT code, r²SCAN DFPT Γ-point phonons, permittivity and Born charges with their ground state (24 atoms, 45 k-points, further k-points of its own for the field's response): 2.0 min on 16 vCPUs (AMD EPYC).", "pydefect, finite-size charge corrections, 19 runs: 2 to 3 s each on 4 vCPUs, summing to 44 s.", "Its runs, timed or not, include those on the perfect crystal, and any on an element, but not those behind its hull of competing phases."]}}